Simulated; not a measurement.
{"formula": "Tl2Ca3Br8", "space_group": "C2/m", "property": "spin–orbit splittings at the band edges", "method": {"name": "r²SCAN with spin–orbit coupling", "program": "dft", "known_error": "In our tests on 11 semiconductors with no atom heavier than tellurium, r²SCAN's split-off energies were typically 5% under the measured ones (in Carrier and Wei, arXiv:cond-mat/0403409), while its gaps are usually too narrow, and its spin splittings have had only one test against measurement (Sakano et al., arXiv:1205.3005)."}, "notes": ["The bands, and so the gap, were made self-consistent with spin–orbit coupling, with no atom moved.", "The crystal has an inversion, which with time reversal keeps every level twofold, so no band's spins are split.", "Coordinates of k are in the reciprocal axes of the conventional cell.", "The remaining notes are on the crystal's structure and ground state.", "Without spin–orbit coupling, the gap in r²SCAN+rVV10 of a halide of Tl or Pb is typically about 10% too narrow.", "With spin–orbit coupling a gap in r²SCAN+rVV10 is usually too narrow, so it needn't be nearer the real one than the gap without."], "values": {"r²SCAN_gap_without_the_coupling_eV": 4.6, "r²SCAN_gap_with_the_coupling_eV": 4.12, "valence_top_at": "near k = (0.99, 0.26, 0)", "conduction_bottom_at": "zone-boundary point k = (1, 0, 0)", "valence_spin_splitting_meV": 0, "valence_spin_splitting_coefficient_α_eV_Å": 0, "conduction_spin_splitting_meV": 0, "conduction_spin_splitting_coefficient_α_eV_Å": 0}, "structure": {"cell": {"a": 15.843, "b": 8.475, "c": 7.357, "beta": 108.24}, "sites": [["Tl", "4i", 0.2665, 0, 0.8362], ["Ca", "2a", 0, 0, 0], ["Ca", "4h", 0, 0.2586, 0.5], ["Br", "4i", 0.1042, 0, 0.4037], ["Br", "4i", 0.3836, 0, 0.5469], ["Br", "8j", 0.1063, 0.2356, 0.897]], "relaxed_in": "r²SCAN+rVV10", "starting_structure": "a calculated one from the Alexandria database"}, "ground_state": {"method": "r²SCAN+rVV10", "program": "dft", "energy_above_hull_meV_per_atom": 40, "magnetic_order": "none"}, "notes_on_the_results": {"notes": ["Without the coupling, the conduction edge at the zone-boundary point k = (1, 0, 0) has three levels within 348 meV. With it, the second pair of levels there lies 277 meV higher than the first, and the third 798 meV higher. The closest fit to one threefold level has a split-off energy of 611 meV, with the reverse of the coupling's sign in p orbitals. That doesn't count as a value, since levels so far apart may be unrelated, and fit by chance.", "Without the coupling, the valence edge isn't a threefold level that lies clear of the other bands, so it gets no split-off energy."]}, "run_times": {"this_property": ["r²SCAN single point (13 atoms, 24 k-points): 13 s on 4 vCPUs (Intel Xeon).", "r²SCAN single point (13 atoms, 100 k-points): 9 s on 16 vCPUs (Intel Xeon).", "r²SCAN single point with band energies (13 atoms, 24 k-points, bands at 66 k-points): 6 s on 16 vCPUs (AMD EPYC).", "r²SCAN single point with band energies (13 atoms, 24 k-points, bands at 14 k-points): 21 s on 4 vCPUs (Intel Xeon).", "r²SCAN+SOC single point with band energies (13 atoms, 24 k-points, with a search for the band edges over many further k-points): 21 s on 16 vCPUs (Intel Xeon).", "Together these used 12 vCPU-minutes."]}}